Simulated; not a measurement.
{"formula": "Cs2AgAuCl6", "space_group": "Fm-3m", "property": "electric field gradients and quadrupole couplings", "method": {"name": "r²SCAN+rVV10", "program": "dft", "known_error": "In our tests on 74 crystals, 83 quadrupole couplings of various elements lay typically 10% from the measured ones, and within 25% four times in five, though small ones can be far off."}, "notes": ["The gradients are for atoms at rest. Vzz is the tensor's principal value of largest size. A coupling is the size of eQVzz/h, for the isotope's tabulated quadrupole moment Q (Stone, IAEA, INDC(NDS)-0833, 2021).", "Spin–orbit coupling is left out, which can move the gradients at and beside Au. In our tests it moved some heavy elements' by next to nothing, and Bi's in Bi₂Se₃ by over half.", "The remaining notes are on the crystal's structure and ground state.", "A real form can lie above another if it is made at high pressure or temperature. DFT can also misrank two forms, as r²SCAN puts rutile above anatase, and hcp Co above bcc."], "caution": "The crystal's structure or ground state is in some doubt; see the notes after the results.", "structure": {"cell": {"a": 10.216}, "sites": [["Cs", "8c", 0.25, 0.25, 0.25], ["Ag", "4a", 0, 0, 0], ["Au", "4b", 0.5, 0.5, 0.5], ["Cl", "24e", 0.2526, 0, 0]], "relaxed_in": "r²SCAN+rVV10", "starting_structure": "a calculated one from the Materials Project"}, "values": {"sites": {"Cs": {"Vzz_1e21_V_per_m2": 0.0}, "Ag": {"Vzz_1e21_V_per_m2": 0.0}, "Au": {"Vzz_1e21_V_per_m2": 0.0}, "Cl": {"Vzz_1e21_V_per_m2": 23.0, "asymmetry": 0.0, "Vzz_axis": "along ⟨100⟩ (along its bonds to Ag and Au)", "isotope": "35Cl", "quadrupole_coupling_size_MHz": 45.5, "highest_NQR_line_MHz": 22.7}}}, "ground_state": {"method": "r²SCAN+rVV10", "program": "dft", "energy_above_hull_meV_per_atom": 32, "magnetic_order": "none"}, "notes_on_the_results": {"notes": ["Among the atoms of Cl, Vzz lies along 3 different directions.", "By Löwdin's projections, Cl's p orbital along the axis of Vzz holds 1.62 electrons, and the two across it 1.90 each on average. These counts move charge from anions to cations, so they compare only between sites with like neighbours, and to about 0.03 electron. In our tests such counts followed large changes of a gradient, but not always those of about 10%.", "The remaining notes are on the crystal's structure and ground state.", "The crystal lies 32 meV per atom above another structure of this formula, a measured one (COD 1010202) in space group I4/mmm.", "In our runs, under 1% of the halogen-rich crystals that began from a measured structure were metals without moments. So the real crystal may distort, split its valences or take moments, and have a gap, though HSE06 seldom opened one in such a metal's own structure."]}, "run_times": {"this_property": ["r²SCAN+rVV10 single point with electric field gradients (10 atoms, 12×12×12 k-mesh): 12 s on 16 vCPUs (AMD EPYC).", "r²SCAN+rVV10 single point with electric field gradients (10 atoms, 9×9×9 k-mesh): 13 s on 4 vCPUs (AMD EPYC).", "r²SCAN+rVV10 single point (10 atoms, 7×7×7 k-mesh): 14 s on 4 vCPUs (AMD EPYC).", "Together these used 5.0 vCPU-minutes."]}}